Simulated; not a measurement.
{"formula": "Sc6Ru5Sb", "space_group": "Immm", "property": "Bader charges", "method": {"name": "r²SCAN, with Bader's analysis of the density", "program": "our DFT code", "known_error": "In our tests on over 100 crystals, our DFT code's and VASP's mean charges of an element differed by 0.01 e in the median, and by about 0.3 e at most, in perchlorates, where our DFT code's match a calculation with all the electrons."}, "notes": ["Sites are numbered by element in the order of the structure's list, and are given only where an element's atoms differ by 0.05 e or more.", "A Bader charge is not an oxidation state: in a salt it's usually smaller, and in an alloy it also counts how the atoms share the space.", "Our own script averages the atoms' charges, and gives any maximum of the density on a bond between two like atoms of a non-metal or metalloid to those atoms.", "Electrons between the atoms, as in an electride, count as an atom's unless the density has a maximum there.", "The values leave out spin–orbit coupling."], "values": {"mean_charges_e": {"Sc": 1.49, "Ru": -1.55, "Sb": -1.19}, "charges_of_unlike_sites_e": {"Ru1": -1.56, "Ru2": -1.59, "Ru3": -1.5}, "mean_basin_volumes_Å3": {"Sc": 10.3, "Ru": 23.6, "Sb": 27.0}}, "structure": {"cell": {"a": 4.551, "b": 6.655, "c": 13.619}, "sites": [["Sc", "4g", 0, 0.2242, 0], ["Sc", "8l", 0, 0.263, 0.3259], ["Ru", "2b", 0, 0.5, 0.5], ["Ru", "4i", 0, 0, 0.1682], ["Ru", "4j", 0.5, 0, 0.3387], ["Sb", "2c", 0.5, 0.5, 0]], "relaxed_in": "r²SCAN", "starting_structure": "a calculated one from the Alexandria database"}, "ground_state": {"method": "r²SCAN", "program": "our DFT code", "energy_above_hull_meV_per_atom": 0, "magnetic_order": "none"}, "run_times": {"this_property": ["Our DFT code, r²SCAN single point with Bader charges (12 atoms, 432 k-points): 38 s on 4 vCPUs (AMD EPYC)."]}}